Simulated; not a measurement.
{"formula": "Mn4Al13Si4", "space_group": "F-43m", "property": "optical response and colour of a metal", "method": {"name": "r²SCAN", "program": "dft", "known_error": "In our tests on 21 metals, its reflectance near 633 nm missed the measured one by 4 percentage points in the median, but by 19 to 28 in copper, TiN and AuAl₂, and in an earlier test by 38 in VN."}, "notes": ["The spectrum is that of independent particles, without local fields or spin–orbit coupling. The free electrons' damping isn't calculated, but taken as 0.1 eV. The transitions between bands are smeared by 0.1 eV, and their lifetimes, which would smooth peaks and dips, are left out.", "A reflectance is a flat surface's at normal incidence, and the colour is that of its mirror reflection in daylight. They and ε are means over polarisations. The film is free-standing and has that mean ε, and the sunlight is AM1.5G. The sphere is far smaller than the wavelength, and a value for a range is a mean over photon energy. The dip is the lowest clear local minimum from 390 to 750 nm, and its place is only rough.", "These are the figures of the magnetic order that is given, and can change much with that order. The plasma energy and colour can be far off if the moments are false. Its magnetic order, with its orbitals, has less symmetry than the structure, and so adds to any difference between polarisations. Domains, or warmth, would average that part out.", "The lowest plasmon is taken as the first energy at which ε₁ rises through zero with an ε₂ under 2, or under 5 if that zero is sharp. The strongest peak of energy loss can lie far higher. Over 8 eV ε₁ often grazes zero, so the plasmon can be many eV wide, and another zero could have counted. Its energy hasn't been tested against measurement.", "The remaining notes are on the crystal's structure and ground state.", "r²SCAN can give a metal moments that are too large, or that the real one lacks, and can choose the wrong order."], "caution": "The crystal's structure or ground state is in some doubt; see the notes after the results.", "structure": {"cell": {"a": 10.761}, "sites": [["Mn", "16e", 0.343, 0.343, 0.343], ["Al", "4a", 0, 0, 0], ["Al", "24f", 0.3058, 0, 0], ["Al", "24g", 0.5605, 0.25, 0.25], ["Si", "16e", 0.1289, 0.1289, 0.1289]], "relaxed_in": "r²SCAN", "starting_structure": "a guess, made by putting other elements into another crystal's structure, and relaxing or resizing it with learned potentials"}, "values": {"unscreened_plasma_energy_of_free_electrons_eV": 1.74, "polarisation_of_plasmon_and_onset": "in the direction in which the crystal conducts best", "lowest_plasmon_eV": 18.32, "interband_onset_eV": null, "reflectance_percent": {"450 nm": 56, "550 nm": 54, "633 nm": 53, "650 nm": 54}, "permittivity_at_633_nm": {"ε1": 8.4, "ε2": 24}, "dip_in_reflectance": {"wavelength_nm": 620, "reflectance_percent": 52}, "interband_ε2": {"0.5 eV": 73, "0.75 eV": 50, "1 eV": 40, "1.25 eV": 34, "1.5 eV": 30, "2 eV": 24, "3 eV": 25, "5 eV": 11}, "colour_CIELAB": {"L*": 78, "a*": -1, "b*": -2, "C*": 2}, "sunlight_absorbed_by_an_opaque_piece_percent": 43, "daylight_through_a_10_nm_film_percent": 16, "width_of_hyperbolic_range_eV": null, "absorption_of_a_small_sphere_in_water_um2_per_um3": {"400 to 700 nm": 8.9, "700 to 1350 nm": 3.8}, "mean_interband_ε2_from_800_to_2500_nm": 43}, "ground_state": {"method": "r²SCAN", "program": "dft", "energy_above_hull_meV_per_atom": 48, "magnetic_order": "ferrimagnetic", "kind_of_order_is_decided_in_this_method": false}, "notes_on_the_results": {"notes": ["The free electrons' plasma energy is 1.74 eV (1.9 at 55° from a, 1.6 at 42° from c and 1.6 at 36° from b). The plasmon is given for light polarised in the direction in which the crystal conducts best. That polarisation's ε₁ first rises through zero at 0.16 eV, but with an ε₂ of 105 that is too damped to count as a plasmon. The lowest zero that is sharp, or has little loss, is the plasmon at 18.32 eV.", "For light polarised in the direction in which the crystal conducts best, the ε₂ of the transitions between bands is already over 1 at 0.3 eV, the lowest energy that is looked at, so no onset is given. A clear window, in which it stays under 1 just above the plasmon, is looked for only where the plasmon lies under 5 eV.", "The absorption of a small sphere of it in water has no strong, clear peak between 0.5 and 5 eV, but rises to 44 μm² per μm³ by 5 eV. The sphere's plasmon needs ε₁ near −3.5 and a small ε₂.", "From 2.93 eV to 3.21 eV, ε₁ is negative for one polarisation and positive for another. But to count as hyperbolic it has to be larger in size than ε₂ in both, and no such range is 0.05 eV wide. Within that stretch it comes nearest at 3.02 eV, where ε is −1.2 + 26i at 55° from c and 1.2 + 25i at 45° from b.", "The order of its spins splits polarisations that the structure makes alike, so its contrast between polarisations and any hyperbolic range may owe something to that order, and aren't given as values.", "The remaining notes are on the crystal's structure and ground state.", "The magnetic order is undecided, since the lowest states are too close to rank with confidence.", "In its magnetic order, a distortion strains the crystal by up to 0.3% and shifts atoms by up to 0.03 Å, which is averaged out in the structure that is given."]}, "run_times": {"this_property": ["r²SCAN single point with independent-particle optics (21 atoms, 432 k-points, 115 empty bands, spin-polarised): 22 min on 16 vCPUs (AMD EPYC)."]}}